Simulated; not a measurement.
{"formula": "CdSe", "space_group": "P6_3mc", "property": "Seebeck coefficient against doping and temperature", "of": {"carriers": "holes"}, "method": {"name": "Boltzmann equation at a constant relaxation time, on r²SCAN's bands with spin–orbit coupling and without rVV10", "program": "The DFT code and BoltzTraP2 26.3.1", "known_error": "In our only tests with gaps over 1 eV in r²SCAN, on three oxides and TiCoSb, whose gaps reach 2.2 eV, it fell short of all 14 measured coefficients, typically by a third."}, "notes": ["BoltzTraP2 interpolated the bands from 80 k-points that symmetry leaves distinct, and misses further points near the edges by about 1 meV.", "Each mass is that of one parabolic band with as many holes and the same conductivity or Seebeck coefficient.", "The values without an axis are for grains of all orientations side by side.", "While one sign of carrier conducts, the coefficient depends on how the relaxation time changes with energy, and not on its length. The second set of values has scattering in proportion to the density of states, which in doped crystals missed measurements by more, nearly always falling short, and sometimes had the wrong sign.", "Doping only moves the Fermi level in the static crystal's bands, which is crude at 10²¹ per cm³. Phonon drag and polarons are left out, and whether the crystal can be so doped or so heated isn't calculated."], "caution": "Some of these results are doubtful; see the notes after them.", "values": {"net_doping_per_cm3": [1e+18, 1e+19, 1e+20, 1e+21], "seebeck_coefficient_microvolt_per_K": {"300 K": [512, 318, 144, 45], "600 K": [612, 415, 225, 90], "900 K": [655, 478, 286, 130]}, "seebeck_coefficient_with_scattering_by_density_of_states_microvolt_per_K": {"300 K": [422, 237, 99, 14], "600 K": [542, 346, 165, 38], "900 K": [113, 397, 214, 65]}, "seebeck_coefficient_by_axis_microvolt_per_K": {"a": {"300 K": [504, 312, 141, 44], "600 K": [610, 412, 224, 89], "900 K": [655, 477, 285, 130]}, "c": {"300 K": [532, 335, 148, 46], "600 K": [618, 421, 228, 92], "900 K": [656, 482, 288, 131]}}, "conductivity_over_relaxation_time_1e18_per_ohm_m_s": {"300 K": [0.029, 0.29, 2.8, 23], "600 K": [0.027, 0.27, 2.6, 23], "900 K": [0.026, 0.25, 2.5, 22]}, "conductivity_over_relaxation_time_by_axis_1e18_per_ohm_m_s": {"a": {"300 K": [0.031, 0.31, 2.9, 23], "600 K": [0.028, 0.28, 2.7, 23], "900 K": [0.026, 0.26, 2.5, 23]}, "c": {"300 K": [0.025, 0.25, 2.7, 22], "600 K": [0.025, 0.25, 2.5, 22], "900 K": [0.025, 0.24, 2.4, 22]}}, "undoped_seebeck_coefficient_microvolt_per_K": {"600 K": -696, "900 K": -462}, "undoped_seebeck_coefficient_with_scattering_by_density_of_states_microvolt_per_K": {"600 K": -852, "900 K": -562}, "undoped_seebeck_coefficient_by_axis_microvolt_per_K": {"a": {"600 K": -684, "900 K": -454}, "c": {"600 K": -719, "900 K": -476}}, "undoped_conductivity_over_relaxation_time_1e18_per_ohm_m_s": {"600 K": 0.00018, "900 K": 0.0095}, "undoped_conductivity_over_relaxation_time_by_axis_1e18_per_ohm_m_s": {"a": {"600 K": 0.00018, "900 K": 0.0093}, "c": {"600 K": 0.00019, "900 K": 0.0099}}, "undoped_carriers_of_each_sign_per_cm3": {"600 K": 710000000000000.0, "900 K": 4e+16}, "fermi_level_below_the_valence_band_top_eV": {"300 K": [-0.08, -0.02, 0.06, 0.27], "600 K": [-0.23, -0.11, 0.03, 0.26], "900 K": [-0.4, -0.22, -0.03, 0.23]}, "conductivity_mass_in_electron_masses": {"300 K": [0.96, 0.97, 1.0, 1.2], "600 K": [1.0, 1.0, 1.1, 1.2], "900 K": [1.1, 1.1, 1.1, 1.3]}, "seebeck_mass_in_electron_masses": {"300 K": [1.2, 1.2, 1.2, 1.5], "600 K": [1.3, 1.3, 1.3, 1.6], "900 K": [1.4, 1.4, 1.4, 1.7]}, "highest_power_factor_over_relaxation_time_1e10_W_per_m_K2_s": {"300 K": 5.8, "600 K": 18, "900 K": 38}, "doping_at_that_power_factor_per_cm3": {"300 K": 1e+20, "600 K": 1e+21, "900 K": 1e+21}, "seebeck_coefficient_at_that_power_factor_microvolt_per_K": {"300 K": 131, "600 K": 90, "900 K": 130}, "with_a_coefficient_of_at_least_100_microvolt_per_K": {"highest_power_factor_over_relaxation_time_1e10_W_per_m_K2_s": {"600 K": 18}, "doping_at_that_power_factor_per_cm3": {"600 K": 7e+20}, "seebeck_coefficient_at_that_power_factor_microvolt_per_K": {"600 K": 101}}, "gap_of_these_bands_eV": 1.03}, "structure": {"cell": {"a": 4.317, "c": 7.041}, "sites": [["Cd", "2b", "1/3", "2/3", 0], ["Se", "2b", "1/3", "2/3", 0.3759]], "relaxed_in": "r²SCAN+rVV10", "starting_structure": "a measured one from the Crystallography Open Database"}, "ground_state": {"method": "r²SCAN+rVV10", "program": "dft", "energy_above_hull_meV_per_atom": 0, "magnetic_order": "none"}, "notes_on_the_results": {"notes": ["The undoped crystal's own electrons and holes change the coefficient by 10 μV/K or more up to 10¹⁸ per cm³ at 900 K, and the second set's often at heavier doping and lower temperature too. Those values hang on the gap, and on giving electrons and holes the same relaxation time. r²SCAN usually makes a gap too narrow. HSE06 gives these bands a gap of 1.45 eV.", "The bands have a gap of 1.03 eV, against a gap of 1.14 eV without spin–orbit coupling.", "Within 0.3 eV of their top, the valence bands have maxima at Γ (one valley) and at Γ (one valley, 0.03 eV lower).", "The undoped values hang on the gap, and the coefficient above all on the assumption that electrons and holes have the same relaxation time. At 600 and 900 K they hold only for a perfect crystal, since a real one's defects can outnumber so few carriers. At 600 K the coefficient can be tens of μV/K off, since the sums count no state over 18 kT from the Fermi level. At 300 K the gap is too wide for the sums to give them.", "The highest power factor is sought among the dopings of 10¹⁷ to 10²¹ per cm³ that give the coefficient the carriers' own sign, and leave the Fermi level within 0.5 eV of the gap. At 600 and 900 K it is still rising at one of those limits. At 600 K its coefficient is under 100 μV/K in size, so the carriers' own conduction of heat would leave a poor thermoelectric.", "The remaining notes are on the crystal's structure and ground state.", "At its size, the gap in r²SCAN+rVV10 is typically 20 to 40% too narrow, by our tests, and can be under half the real one."]}, "run_times": {"this_property": ["r²SCAN single point, 2 runs (4 atoms): 3 s (108 k-points) and 7 s (486 k-points) on 4 vCPUs (Intel Xeon).", "r²SCAN single point with band energies, 2 runs (4 atoms, 108 k-points): 3 s (bands at 3 k-points) and 8 s (bands at 64 k-points) on 4 vCPUs (Intel Xeon).", "r²SCAN+SOC single point with band energies, 4 runs (4 atoms, 108 k-points): from 33 s (bands at 3 k-points) to 57 s (bands at 48 k-points) on 4 vCPUs, summing to 2.7 min.", "BoltzTraP2, band interpolation and Boltzmann transport (4 atoms, 12 bands, 80 irreducible k-points): 32 s on 4 vCPUs (AMD EPYC).", "BoltzTraP2, band interpolation and search for valleys (4 atoms, 12 bands, 80 irreducible k-points): 26 s on 4 vCPUs (AMD EPYC).", "Together these used 16 vCPU-minutes."]}}